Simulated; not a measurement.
{"reaction": "Ge(dmamp)2 + NH3 → Ge(NH2)(dmamp) + Hdmamp", "what": "Exchange of dmamp in bis(1-dimethylamino-2-methyl-2-propoxo)germanium with NH3, in the gas", "ligands": {"dmamp": "1-dimethylamino-2-methyl-2-propoxo", "NH2": "amido"}, "about": "Each species is calculated as one uncharged molecule in vacuum, in its lowest form found, whatever its form in a real solid, liquid or vapour. Molecules are chosen to fill series, and some have never been made.", "series": ["Exchange of dmamp in M(dmamp)2 with NH3, in the gas", "Exchange of dmamp in Ge(dmamp)2 with a co-reactant, in the gas"], "method": {"program": "The DFT code, in Gaussian basis sets, with all electrons and scalar relativity (X2C).", "structures": "Shapes, conformers and spins were searched with the learned potential OrbMol-v2. The lowest few of each spin were then relaxed in PBE0-D3(BJ), which also gave the harmonic vibrations. That used x2c-TZVPPall on C and H, and the energies' basis on other atoms.", "energies": "Single points on those structures, each with a search for lower electronic states, in x2c-TZVPPall (quadruple zeta from K on) with added diffuse functions, and with no counterpoise correction. Open shells are unrestricted, and so is a singlet where that lowers it. Each species has the spin that is lowest in ωB97M-V, which is the main method. ωB97M(2) is a double hybrid.", "thermal_terms": "An ideal gas at 1 bar, of rigid rotors with PBE0-D3(BJ)'s unscaled harmonic vibrations. The entropy of modes under about 100 cm⁻¹ is damped by Grimme's formula. Only one conformer counts, so entropies and free energies of floppy molecules are rough. All the methods share these terms, and the spin–orbit shift.", "charges_and_bond_orders": "Intrinsic charges and spin populations come from the DFT code's own form of intrinsic atomic orbitals, and bond orders are Wiberg–Mayer indices in similar orbitals.", "spin_orbit_coupling": "Only degenerate radicals' first-order lowering is counted, from their PBE0 orbitals, or for a free atom from the DFT code's built-in PBE atom."}, "check_against_measurements": "This reaction counts as unchecked, as the check had too few cases like it. On 30 measured exchange enthalpies (nearly all the mean, per ligand, of replacing all of a centre's halides, methyls or hydrides with HF or water), ωB97M-V is off by a mean of 5 kJ/mol (11%), and passes the marks that were set beforehand.", "check_of_the_search": "Of 139 random reactions that were searched again, with 2.5 times the effort and other random starts, 0 of 263 species and 2 of 32 saddles came out over 4 kJ/mol lower. The largest fall in a barrier was 41 kJ/mol (13%). The reaction enthalpies moved by a mean of 0.1 kJ/mol (0.04%). That leaves out 1 whose repeat hadn't ended.", "products_less_reactants": {"enthalpy_at_298_K_kJ_per_mol": {"ωB97M-V": 67.8, "PBE0-D3(BJ)": 60.1, "r²SCAN-D4": 65.2, "ωB97M(2)": 68.5}, "agreement": "The 4 values agree on its sign. They span 8 kJ/mol, or 12% of ωB97M-V's.", "its_parts_kJ_per_mol": {"ωB97M-V electronic energy": 68.5, "spin–orbit shift": 0.0, "PBE0-D3(BJ) zero-point energy": 2.5, "heating to 298 K": -3.3}, "PBE0-D3(BJ)_entropy_at_298_K_J_per_mol_K": 59, "ωB97M-V_Gibbs_energy_at_1_bar_kJ_per_mol": {"298 K": 50, "500 K": 37, "700 K": 23}, "D3(BJ)_dispersion's_part_of_PBE0's_value_kJ_per_mol": 20.8}, "barrier": {"path": "One step, in the reactant's spin, in which one molecule of the co-reactant binds to the centre, and passes a hydrogen to the leaving ligand's donor atom. No other mechanism was searched, and one may be faster. Any complex of the two reactants isn't calculated here. Where a Lewis acid meets a base such as NH3 or H2O, the barrier from their complex can be higher by 100 kJ/mol or more.", "search": "It's the lowest found in 24 tries with the learned potential OrbMol-v2, refined in PBE0-D3(BJ). Only the potential's own saddle, which lies close by, was followed downhill to both sides.", "check_against_measurements": "This kind of step is unchecked, as the check had no such case. A check on 9 measured activation energies (of β-hydride elimination from alkyls of B, Al and Ga, and of the decay of SiH4, Si2H6 and GeH4) missed its marks, as only 5 gave a saddle in PBE0. With ωB97M-V added for such saddles, 9 of the same cases give one, and ωB97M-V is off by a mean of 10 kJ/mol (6.3%), and most on Si2H6, whose saddle lies under its products. Its changes between like molecules are 83% off, and too few are clear for a verdict.", "from_the_separate_reactants_to_the_saddle_without_tunnelling": {"enthalpy_at_298_K_kJ_per_mol": {"ωB97M-V": 92.6, "PBE0-D3(BJ)": 79.0, "r²SCAN-D4": 78.2, "ωB97M(2)": 96.4}, "agreement": "The 4 values agree on its sign. They span 18 kJ/mol, or 20% of ωB97M-V's.", "its_parts_kJ_per_mol": {"ωB97M-V electronic energy": 101.8, "spin–orbit shift": 0.0, "PBE0-D3(BJ) zero-point energy": -6.0, "heating to 298 K": -3.2}, "PBE0-D3(BJ)_entropy_at_298_K_J_per_mol_K": -141, "ωB97M-V_Gibbs_energy_at_1_bar_kJ_per_mol": {"298 K": 135, "500 K": 166, "700 K": 197}, "D3(BJ)_dispersion's_part_of_PBE0's_value_kJ_per_mol": 0.2}, "saddle_in_PBE0-D3(BJ)": {"imaginary_wavenumber_cm⁻¹": 1098, "breaking": [{"bond": "N–H", "length_Å": 1.284, "order": 0.44}, {"bond": "Ge–O", "length_Å": 2.147, "order": 0.41}], "forming": [{"bond": "O–H", "length_Å": 1.206, "order": 0.41}, {"bond": "Ge–N", "length_Å": 2.008, "order": 0.69}], "moving_hydrogen's_intrinsic_charge_e": 0.34, "centre's_intrinsic_charge_e": 0.66, "atoms_Å": "Ge 0.000 0.000 0.000; O 1.356 -1.361 -0.958; C 2.223 -1.128 -2.043; C 1.446 -1.385 -3.327; C 3.373 -2.120 -1.928; C 2.692 0.338 -2.074; N 3.365 0.817 -0.878; C 3.010 2.186 -0.576; C 4.804 0.690 -0.951; H 1.060 -2.405 -3.321; H 2.075 -1.253 -4.211; H 0.597 -0.702 -3.400; H 3.868 -2.023 -0.961; H 2.980 -3.135 -2.000; H 4.111 -1.975 -2.721; H 1.790 0.938 -2.213; H 3.316 0.497 -2.970; H 3.339 2.896 -1.355; H 3.478 2.489 0.365; H 1.928 2.277 -0.465; H 5.250 0.983 0.002; H 5.095 -0.337 -1.156; H 5.237 1.330 -1.740; O -1.088 -1.431 0.381; C -2.469 -1.208 0.498; C -3.120 -1.212 -0.883; C -3.054 -2.354 1.315; C -2.751 0.172 1.163; N -1.621 0.690 1.912; C -1.726 2.116 2.127; C -1.377 -0.020 3.148; H -2.972 -2.183 -1.358; H -2.664 -0.448 -1.517; H -4.193 -1.013 -0.821; H -4.142 -2.274 1.377; H -2.655 -2.375 2.329; H -2.802 -3.300 0.834; H -2.958 0.901 0.375; H -3.656 0.111 1.789; H -2.601 2.389 2.737; H -0.831 2.475 2.637; H -1.800 2.626 1.166; H -1.153 -1.063 2.934; H -2.241 0.023 3.829; H -0.518 0.421 3.656; N 1.397 -0.660 1.282; H 1.729 -1.230 0.181; H 1.058 -1.219 2.053; H 2.080 0.015 1.595"}}, "rates": {"method": "Transition-state theory for this one path, with no tunnelling or recrossing, for a free precursor molecule in 100 Pa of the co-reactant. It's capped where the step or its reverse would outrun the collisions of hard spheres 5 Å across. Where the two bind by over about 90 kJ/mol, most of the precursor can be held as their complex, and reacts more slowly than this. It's the forward rate alone, in the high-pressure limit, so a small molecule at a reactor's pressure can be far slower, and a surface far faster. The rates aren't checked against measurements, and an error of 10 kJ/mol changes one 8-fold at 300 °C. The methods share their entropies, whose error can be tenfold too, and isn't in the spread.", "200 °C": {"log10_of_the_rate_per_s": {"ωB97M-V": -7.8, "PBE0-D3(BJ)": -6.3, "r²SCAN-D4": -6.2, "ωB97M(2)": -8.2}, "spread_across_methods_in_powers_of_ten": 2.0, "in_ωB97M-V": {"set_by": "the saddle", "ΔH_kJ_per_mol": 93, "log10_of_the_prefactor_of_exp(−ΔH/RT)_per_s": 2.4}}, "300 °C": {"log10_of_the_rate_per_s": {"ωB97M-V": -6.1, "PBE0-D3(BJ)": -4.8, "r²SCAN-D4": -4.7, "ωB97M(2)": -6.4}, "spread_across_methods_in_powers_of_ten": 1.7, "in_ωB97M-V": {"set_by": "the saddle", "ΔH_kJ_per_mol": 94, "log10_of_the_prefactor_of_exp(−ΔH/RT)_per_s": 2.5}}, "400 °C": {"log10_of_the_rate_per_s": {"ωB97M-V": -4.8, "PBE0-D3(BJ)": -3.7, "r²SCAN-D4": -3.7, "ωB97M(2)": -5.1}, "spread_across_methods_in_powers_of_ten": 1.4, "in_ωB97M-V": {"set_by": "the saddle", "ΔH_kJ_per_mol": 95, "log10_of_the_prefactor_of_exp(−ΔH/RT)_per_s": 2.5}}}, "species": [{"species": "Ge(dmamp)2", "name": "bis(1-dimethylamino-2-methyl-2-propoxo)germanium", "formula": "C12H28GeN2O2", "spin": "singlet", "spins_tried": ["singlet", "triplet"], "starts_relaxed": {"by the learned potential": 46, "by DFT, until clearly higher": 5}, "in_PBE0-D3(BJ)": {"bonds_to_the_centre": [{"ligand": "dmamp", "count": 1, "binds": "by 2 of its 2 possible donor atoms", "distances_Å": {"Ge–O": 1.848, "Ge–N": 2.32}, "sum_of_those_bonds'_orders": 1.07, "ligand's_intrinsic_charge_e": -0.3}, {"ligand": "dmamp", "count": 1, "binds": "by 1 of its 2 possible donor atoms", "distances_Å": {"Ge–O": 1.872, "Ge–N": 2.536}, "sum_of_those_bonds'_orders": 0.93, "relaxed_force_constant_N_per_m": 214, "ligand's_intrinsic_charge_e": -0.36}], "angles_degrees": {"N–Ge–O": [77, 82], "O–Ge–O": [99]}, "centre's_charge_e": {"intrinsic": 0.65, "Bader": 1.25}, "dipole_moment_D": 0.88, "highest_filled_level_eV": -5.43, "orbital_gap_eV": 5.22, "zero_point_energy_kJ_per_mol": 1052.4, "entropy_at_298_K_J_per_mol_K": 616, "strongest_harmonic_infrared_bands_[cm⁻¹,km/mol]": [[968, 112], [2983, 158], [3000, 175], [3011, 140], [3126, 110]], "atoms_Å": "Ge 0.000 0.000 0.000; O -0.607 -0.677 1.609; C -1.862 -0.334 2.132; C -2.863 -1.456 1.864; C -1.718 -0.155 3.641; C -2.392 0.956 1.450; N -1.326 1.722 0.812; C -0.503 2.455 1.762; C -1.843 2.603 -0.222; H -2.928 -1.633 0.791; H -3.858 -1.201 2.240; H -2.537 -2.372 2.360; H -1.317 -1.073 4.074; H -1.036 0.658 3.888; H -2.684 0.054 4.107; H -2.937 1.581 2.171; H -3.080 0.674 0.654; H -1.104 3.163 2.347; H -0.009 1.758 2.435; H 0.265 3.007 1.219; H -2.375 2.005 -0.959; H -1.010 3.107 -0.715; H -2.515 3.365 0.194; O -1.513 -0.331 -1.051; C -1.416 -1.228 -2.119; C -2.824 -1.508 -2.628; C -0.594 -0.616 -3.255; C -0.836 -2.557 -1.597; N 0.364 -2.381 -0.791; C 1.595 -2.486 -1.552; C 0.403 -3.286 0.344; H -3.278 -0.580 -2.979; H -3.444 -1.908 -1.823; H -2.819 -2.223 -3.454; H -1.126 0.252 -3.649; H 0.375 -0.264 -2.899; H -0.434 -1.323 -4.072; H -0.662 -3.261 -2.423; H -1.600 -2.994 -0.953; H 1.581 -1.814 -2.406; H 2.439 -2.211 -0.918; H 1.754 -3.511 -1.921; H 0.446 -4.338 0.024; H 1.286 -3.071 0.948; H -0.471 -3.125 0.970"}}, {"species": "NH3", "name": "ammonia", "formula": "H3N", "smiles": "N", "spin": "singlet"}, {"species": "Ge(NH2)(dmamp)", "name": "amido(1-dimethylamino-2-methyl-2-propoxo)germanium", "formula": "C6H16GeN2O", "spin": "singlet", "spins_tried": ["singlet", "triplet"], "starts_relaxed": {"by the learned potential": 38, "by DFT, until clearly higher": 4}, "in_PBE0-D3(BJ)": {"bonds_to_the_centre": [{"ligand": "NH2", "count": 1, "distances_Å": {"Ge–N": 1.851}, "bond_order": 1.0, "relaxed_force_constant_N_per_m": 246, "ligand's_intrinsic_charge_e": -0.35}, {"ligand": "dmamp", "count": 1, "binds": "by 2 of its 2 possible donor atoms", "distances_Å": {"Ge–O": 1.849, "Ge–N": 2.332}, "sum_of_those_bonds'_orders": 1.09, "ligand's_intrinsic_charge_e": -0.27}], "angles_degrees": {"N–Ge–N": [98], "N–Ge–O": [80, 93]}, "centre's_charge_e": {"intrinsic": 0.62, "Bader": 1.16}, "dipole_moment_D": 3.33, "highest_filled_level_eV": -5.74, "orbital_gap_eV": 5.44, "zero_point_energy_kJ_per_mol": 593.6, "entropy_at_298_K_J_per_mol_K": 465, "strongest_harmonic_infrared_bands_[cm⁻¹,km/mol]": [[366, 70], [629, 86], [1236, 72], [3015, 100], [3128, 76]], "atoms_Å": "Ge 0.000 0.000 0.000; N -1.259 -0.601 -1.217; H -1.740 -1.462 -0.998; H -1.049 -0.539 -2.201; O -0.465 -1.277 1.254; C -0.738 -0.808 2.542; C 0.543 -0.355 3.243; C -1.367 -1.941 3.340; C -1.783 0.317 2.402; N -1.439 1.260 1.334; C -2.609 1.667 0.565; C -0.734 2.439 1.823; H 1.100 0.365 2.642; H 0.338 0.087 4.221; H 1.192 -1.221 3.385; H -1.642 -1.617 4.347; H -0.658 -2.765 3.425; H -2.259 -2.309 2.831; H -1.943 0.846 3.348; H -2.722 -0.162 2.123; H -2.300 2.347 -0.229; H -3.059 0.795 0.097; H -3.342 2.177 1.202; H -0.388 3.032 0.976; H -1.391 3.058 2.446; H 0.133 2.149 2.410"}}, {"species": "Hdmamp", "name": "1-dimethylamino-2-methyl-2-propanol", "formula": "C6H15NO", "smiles": "CN(C)CC(C)(C)O", "spin": "singlet"}], "run_times": ["search over shapes, conformers and spins, with the learned potential OrbMol-v2, 4 runs (4 to 45 atoms): 11 to 649 s each on 4 vCPUs (AMD EPYC).", "PBE0-D3(BJ) relaxations and vibrations, in the DFT code, 2 runs (26 to 45 atoms): 262 to 1,507 s each on 16 vCPUs (AMD EPYC).", "single points in four functionals, with PBE0's charges and bond orders, in the DFT code, 2 runs (26 to 45 atoms): 146 to 431 s each on 16 vCPUs (AMD EPYC).", "PBE0-D3(BJ) relaxations and vibrations, in the DFT code (4 atoms): 7 s on 4 vCPUs (AMD EPYC).", "single points in four functionals, with PBE0's charges and bond orders, in the DFT code (4 atoms): 15 s on 4 vCPUs (AMD EPYC).", "PBE0-D3(BJ) relaxations and vibrations, in the DFT code (23 atoms): 56 s on 8 vCPUs (AMD EPYC).", "single points in four functionals, with PBE0's charges and bond orders, in the DFT code (23 atoms): 85 s on 8 vCPUs (AMD EPYC).", "search for the saddle point, with the learned potential OrbMol-v2 (49 atoms): 1,971 s on 4 vCPUs (AMD EPYC).", "PBE0-D3(BJ) saddle search and vibrations, in the DFT code (49 atoms): 621 s on 32 vCPUs (Intel Xeon).", "single points in four functionals, with PBE0's charges and bond orders, in the DFT code (49 atoms): 207 s on 32 vCPUs (AMD EPYC)."]}